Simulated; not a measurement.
{"material": "amorphous SiO₂/largely crystalline HfO₂ with an oxide layer of 75% Nd and 25% Dy", "family": "dipole layers between amorphous silica and largely crystalline hafnia", "design": {"dopant": "Dy", "codopant": "Nd", "share": 75}, "added_cations_1e14_per_cm2": {"Dy": 1.81, "Nd": 5.44}, "method": "Learned potentials made this structure. NEP89 quenched the two films, and PET-MAD relaxed them, and then, with every mass set to 25 u, melted the middle of the stack at 5000 K, held it at 3200 K for 4.5 ps, cooled it to 1400 K in 9 ps and then to 100 K, and relaxed it. r²SCAN in our DFT code at 500 eV (PAW, Γ point, dipole correction) then relaxed it for up to 12 steps, towards 0.12 eV/Å. Atoms tagged 0 stayed where the potentials put them, and those tagged 2 moved as one body. The undoped stacks' and crystalline oxides' values were calculated beforehand in our DFT code, with the same PAW files. A threshold shift is the vacuum step of a blank, which is the same stack with a layer of HfO₂, less this stack's. The learned potential is poor for open 4f shells, so it melted Y in place of Dy, and only the DFT relaxation tells the two apart. There Dy is trivalent, with its 4f electrons held in the core, so their levels are left out of the gap. The learned potential is poor for open 4f shells, so it melted La in place of Nd, and only the DFT relaxation tells the two apart. There Nd is trivalent, with its 4f electrons held in the core, so their levels are left out of the gap.", "check_against_measurements": "This method missed its check: for six elements, differences between mean shifts were 0.32 V off, where 0.25 was allowed and predicting no change gives 0.44. That supports a large change's direction, and not its size. The other quantities are unchecked. Measured with Dy alone, in other stacks: about −0.25 V from a 1 nm cap, of which an unknown share reached the interface (Van Elshocht et al., Journal of Vacuum Science and Technology B 27, 209, 2009). No measured shift was compared for Nd.", "limits": "There is no silicon channel, gate metal or fixed charge, and the layer was put at the interface by hand. The potentials have no explicit long-range electrostatics. PET-MAD's energies favour large dipoles more than r²SCAN's do, so it probably exaggerates differences between layers. The slab's free faces can set its gap. The melt's height is fixed by an assumed volume for each oxide, which the added thickness mostly repeats.", "note": "This is one small glass. Its step scatters from glass to glass by 0.6 to 1.2 V, depending on the layer, so only the mean of many is a prediction. A state's shares are as our DFT code divides it among the atoms, and another division would give other shares.", "caution": "Some of these results are doubtful; see the notes after them.", "zero_of_the_shifts": "The blank only adds HfO₂ to HfO₂, which should shift nothing, yet its vacuum step lies 0.26 ± 0.05 V from that of the stack with no layer, for an unknown cause. So the zero of these shifts is unsure by about that much, and those from the blank were mostly more negative than the measured ones.", "threshold_shift_of_all_cells_V": {"mean": -0.584, "standard_error": 0.072, "cells": 128, "mean_from_the_stack_with_no_layer": -0.319}, "r2SCAN": {"vacuum_step_hafnia_less_silica_eV": -0.473, "slab_gap_eV": 4.04, "highest_filled_state_shares": {"O": 0.96, "Si": 0.0, "Hf": 0.04, "Nd": 0.0, "Dy": 0.0}, "lowest_empty_state_shares": {"O": 0.53, "Si": 0.05, "Hf": 0.13, "Nd": 0.25, "Dy": 0.03}, "threshold_shift_V": -1.385, "largest_force_left_eV_per_angstrom": 0.198, "dopants": {"Dy": {"effective_coordination_number": 4.4, "oxygen_bond_angstrom": 2.209, "share_of_its_oxygens_on_Si": 0.38, "share_of_its_oxygens_on_Hf": 0.5}, "Nd": {"effective_coordination_number": 5.6, "oxygen_bond_angstrom": 2.405, "share_of_its_oxygens_on_Si": 0.19, "share_of_its_oxygens_on_Hf": 0.78}}, "Si_O_Si_bridges": 44, "oxygens_on_one_Si": 8, "O_O_bonds": 0}, "structure_from_the_learned_potentials": {"cell_angstrom": [10.5, 10.5, 29.0], "elements": "O O Si O Si O O O O O Si Si O O O O O O O Si O O Si O O O O O Si O O O O Si O Si O Si O O Si O O O Si O O O Si O Si Si Si Si Si O O O O O O O O O Si Si Si Si O Si O Si Hf O O O Hf Hf O O O O O O Hf Hf O O O O O O O O O O O O O O O Hf Hf O O Hf Hf O O Hf Hf O O O Hf O O Hf Hf Hf O Hf O O O O O Hf O O Hf Hf O Hf O O O O Hf Hf O O Hf Hf O Nd Nd Nd O O O O O O Nd O O O Nd Dy O O Nd Dy", "tags": "00010011011110000011101100110101000001010110010010111111110011111000000011221221212122212111122122222211211112222122112211212112221121111212111211111111111111111111", "positions_angstrom": [[3.497, 2.172, 6.156], [4.709, 10.22, 8.483], [0.591, 2.062, 8.518], [7.315, 2.457, 9.026], [2.102, 1.363, 6.166], [1.678, 7.81, 5.058], [0.817, 1.94, 10.11], [4.114, 9.071, 10.882], [9.574, 1.588, 8.174], [8.744, 0.691, 10.462], [7.03, 3.936, 9.513], [9.607, 4.904, 11.152], [5.656, 3.833, 10.385], [1.025, 2.388, 5.5], [9.637, 4.157, 6.249], [4.038, 8.484, 5.71], [7.383, 0.137, 8.125], [5.687, 0.768, 6.316], [4.271, 6.463, 10.808], [4.325, 3.437, 9.488], [10.025, 6.321, 10.441], [10.448, 8.305, 8.791], [4.998, 10.183, 10.114], [8.434, 4.34, 10.17], [1.365, 6.654, 7.438], [8.922, 6.267, 7.869], [7.977, 7.648, 9.791], [2.251, 7.313, 9.625], [2.509, 8.99, 5.816], [8.384, 9.088, 12.019], [2.26, 10.498, 5.291], [10.275, 0.038, 15.492], [4.19, 7.248, 8.086], [8.236, 1.189, 8.993], [9.948, 6.637, 5.523], [6.011, 10.142, 7.457], [7.526, 5.428, 5.829], [3.604, 6.4, 9.321], [5.747, 3.474, 6.23], [3.862, 7.768, 13.175], [4.978, 2.168, 6.77], [6.238, 7.667, 11.93], [0.596, 4.209, 11.25], [4.911, 2.234, 8.413], [9.001, 5.64, 6.377], [6.511, 9.645, 10.279], [5.216, 6.1, 6.191], [1.629, 1.094, 7.714], [0.434, 10.134, 14.033], [0.963, 3.523, 7.878], [4.581, 7.758, 11.764], [9.374, 7.116, 9.172], [5.684, 1.239, 12.573], [1.618, 2.899, 11.159], [7.293, 8.454, 10.981], [3.744, 4.846, 8.83], [2.847, 3.682, 19.127], [1.927, 2.447, 12.642], [6.573, 4.87, 8.283], [2.074, 9.091, 7.368], [5.526, 2.754, 13.172], [5.075, 1.036, 11.037], [1.922, 0.209, 14.478], [4.8, 0.379, 13.603], [8.662, 0.219, 12.006], [6.244, 4.941, 6.676], [4.938, 7.596, 6.718], [1.471, 7.997, 8.364], [6.199, 8.6, 6.99], [1.042, 6.544, 5.839], [1.518, 5.007, 5.556], [0.704, 3.779, 6.275], [9.58, 6.183, 19.287], [4.815, 5.724, 20.264], [6.313, 6.484, 22.127], [9.813, 3.96, 21.937], [6.255, 0.013, 18.894], [8.063, 5.368, 22.419], [8.059, 9.247, 23.873], [10.156, 0.447, 17.983], [6.313, 3.959, 21.935], [7.538, 6.522, 18.127], [2.813, 6.483, 22.128], [2.53, 7.285, 15.618], [4.562, 5.369, 22.419], [1.061, 0.121, 22.405], [8.066, 6.808, 23.939], [3.377, 1.487, 16.165], [9.812, 1.24, 22.119], [2.478, 1.099, 18.577], [5.816, 8.395, 18.911], [4.743, 3.994, 16.803], [2.697, 7.689, 19.257], [4.56, 9.248, 23.877], [4.563, 6.808, 23.942], [0.93, 10.464, 20.305], [6.31, 9.211, 21.923], [4.561, 3.994, 23.888], [9.813, 6.486, 22.117], [4.561, 1.552, 23.934], [9.813, 9.214, 21.921], [6.314, 7.958, 23.509], [6.614, 6.958, 19.973], [7.985, 8.91, 15.595], [2.813, 9.209, 21.923], [2.702, 9.735, 19.573], [9.522, 9.556, 19.64], [5.394, 1.96, 19.043], [5.296, 7.24, 15.979], [1.062, 5.368, 22.418], [9.813, 7.956, 23.504], [1.063, 3.995, 23.89], [1.062, 1.552, 23.936], [10.451, 6.173, 17.426], [2.813, 7.957, 23.51], [2.812, 1.235, 22.118], [7.946, 0.349, 20.285], [6.808, 8.1, 17.036], [9.813, 2.702, 23.517], [6.312, 2.701, 23.515], [4.493, 10.322, 20.166], [3.925, 2.526, 17.896], [8.061, 3.994, 23.891], [0.927, 5.449, 20.213], [2.811, 3.959, 21.934], [2.794, 5.793, 17.658], [7.805, 5.218, 15.097], [4.561, 0.119, 22.403], [1.058, 6.807, 23.939], [6.312, 1.236, 22.121], [1.573, 7.44, 17.475], [2.908, 5.642, 19.682], [8.062, 1.552, 23.938], [1.408, 0.756, 16.691], [8.047, 9.474, 18.112], [9.457, 4.007, 18.732], [5.704, 9.992, 16.952], [1.061, 9.247, 23.876], [8.536, 0.405, 16.582], [8.062, 0.122, 22.404], [0.067, 5.812, 14.663], [9.994, 0.438, 12.89], [4.013, 5.672, 16.041], [2.812, 2.701, 23.513], [2.226, 9.41, 17.341], [9.769, 4.218, 16.33], [8.773, 7.069, 14.13], [0.785, 2.649, 19.463], [0.947, 2.679, 16.998], [7.917, 5.308, 20.344], [7.344, 1.012, 12.619], [7.542, 1.51, 17.919], [8.443, 2.199, 15.387], [0.4, 8.553, 13.715], [1.8, 6.461, 13.503], [8.424, 7.82, 20.2], [3.083, 3.051, 10.432], [3.258, 4.732, 14.462], [7.425, 3.022, 19.712], [3.424, 2.445, 14.151], [0.138, 8.056, 18.933], [8.865, 4.954, 12.576], [4.019, 9.359, 15.261], [7.549, 3.507, 13.914]]}, "structure_after_r2SCAN": {"cell_angstrom": [10.5, 10.5, 29.0], "elements": "O O Si O Si O O O O O Si Si O O O O O O O Si O O Si O O O O O Si O O O O Si O Si O Si O O Si O O O Si O O O Si O Si Si Si Si Si O O O O O O O O O Si Si Si Si O Si O Si Hf O O O Hf Hf O O O O O O Hf Hf O O O O O O O O O O O O O O O Hf Hf O O Hf Hf O O Hf Hf O O O Hf O O Hf Hf Hf O Hf O O O O O Hf O O Hf Hf O Hf O O O O Hf Hf O O Hf Hf O Nd Nd Nd O O O O O O Nd O O O Nd Dy O O Nd Dy", "tags": "00010011011110000011101100110101000001010110010010111111110011111000000011221221212122212111122122222211211112222122112211212112221121111212111211111111111111111111", "positions_angstrom": [[3.497, 2.172, 6.156], [4.709, 10.22, 8.483], [0.591, 2.062, 8.518], [7.274, 2.416, 9.089], [2.102, 1.363, 6.166], [1.678, 7.81, 5.058], [0.835, 1.954, 10.105], [4.081, 9.019, 10.796], [9.574, 1.588, 8.174], [8.785, 0.621, 10.4], [7.051, 3.928, 9.493], [9.605, 4.865, 11.054], [5.686, 3.854, 10.388], [1.025, 2.388, 5.5], [9.637, 4.157, 6.249], [4.038, 8.484, 5.71], [7.383, 0.137, 8.125], [5.687, 0.768, 6.316], [4.233, 6.411, 10.787], [4.342, 3.433, 9.499], [9.987, 6.353, 10.465], [10.448, 8.305, 8.791], [4.957, 10.174, 10.102], [8.536, 4.317, 9.959], [1.365, 6.654, 7.438], [8.922, 6.267, 7.869], [7.941, 7.662, 9.746], [2.235, 7.276, 9.611], [2.509, 8.99, 5.816], [8.306, 9.065, 11.99], [2.26, 10.498, 5.291], [10.13, -0.201, 15.34], [4.19, 7.248, 8.086], [8.236, 1.189, 8.993], [9.948, 6.637, 5.523], [6.011, 10.142, 7.457], [7.526, 5.428, 5.829], [3.595, 6.369, 9.298], [5.747, 3.474, 6.23], [3.745, 7.761, 13.078], [4.978, 2.168, 6.77], [6.19, 7.604, 11.853], [0.621, 4.248, 11.184], [4.911, 2.234, 8.413], [9.001, 5.64, 6.377], [6.478, 9.665, 10.279], [5.216, 6.1, 6.191], [1.629, 1.094, 7.714], [0.281, 9.946, 13.874], [0.963, 3.523, 7.878], [4.536, 7.732, 11.715], [9.356, 7.135, 9.168], [5.65, 1.095, 12.517], [1.63, 2.909, 11.167], [7.234, 8.444, 10.945], [3.757, 4.823, 8.794], [2.571, 3.727, 18.768], [1.899, 2.485, 12.659], [6.573, 4.87, 8.283], [2.074, 9.091, 7.368], [5.407, 2.568, 13.192], [4.995, 1.044, 10.982], [1.778, -0.06, 14.28], [5.047, -0.071, 13.379], [8.618, 0.185, 11.937], [6.244, 4.941, 6.676], [4.938, 7.596, 6.718], [1.471, 7.997, 8.364], [6.199, 8.6, 6.99], [1.042, 6.544, 5.839], [1.518, 5.007, 5.556], [0.704, 3.779, 6.275], [9.341, 6.215, 18.935], [4.572, 5.797, 19.895], [6.069, 6.567, 21.764], [9.569, 4.044, 21.574], [6.034, 0.106, 18.539], [7.819, 5.451, 22.056], [7.814, 9.33, 23.51], [9.993, 0.72, 17.698], [6.069, 4.042, 21.572], [7.29, 6.57, 17.803], [2.568, 6.566, 21.766], [2.292, 7.358, 15.318], [4.318, 5.452, 22.056], [0.817, 0.204, 22.042], [7.822, 6.892, 23.576], [3.273, 1.353, 15.839], [9.568, 1.323, 21.756], [2.28, 1.131, 18.245], [5.636, 8.513, 18.616], [4.211, 3.921, 16.156], [2.423, 7.725, 18.994], [4.316, 9.331, 23.514], [4.318, 6.891, 23.579], [0.695, 10.538, 19.95], [6.066, 9.294, 21.561], [4.316, 4.077, 23.525], [9.568, 6.569, 21.754], [4.316, 1.636, 23.571], [9.569, 9.297, 21.559], [6.069, 8.041, 23.147], [6.364, 7.012, 19.612], [7.878, 8.618, 15.237], [2.568, 9.292, 21.56], [2.485, 9.762, 19.271], [9.284, 9.577, 19.352], [5.187, 2.1, 18.648], [5.084, 7.314, 15.722], [0.817, 5.452, 22.055], [9.569, 8.039, 23.141], [0.819, 4.078, 23.527], [0.818, 1.635, 23.573], [10.246, 6.199, 17.1], [2.568, 8.04, 23.147], [2.567, 1.318, 21.755], [7.724, 0.457, 19.924], [6.652, 8.161, 16.696], [9.568, 2.785, 23.154], [6.068, 2.784, 23.153], [4.268, 10.428, 19.805], [3.639, 2.551, 17.559], [7.817, 4.077, 23.529], [0.664, 5.553, 19.866], [2.566, 4.042, 21.571], [2.62, 5.882, 17.352], [7.729, 5.085, 14.927], [4.316, 0.202, 22.04], [0.813, 6.89, 23.576], [6.068, 1.319, 21.758], [1.346, 7.49, 17.181], [2.65, 5.669, 19.368], [7.818, 1.635, 23.575], [1.287, 0.732, 16.343], [7.896, 9.56, 17.761], [9.255, 3.98, 18.376], [5.6, 10.052, 16.599], [0.817, 9.33, 23.513], [8.438, 0.546, 16.367], [7.818, 0.205, 22.041], [0.007, 5.703, 14.362], [9.957, 0.399, 12.789], [3.74, 5.855, 15.672], [2.568, 2.784, 23.15], [2.059, 9.438, 17.1], [9.735, 4.212, 16.013], [8.655, 6.929, 13.915], [0.552, 2.595, 19.046], [0.978, 2.72, 16.542], [7.684, 5.347, 19.98], [7.336, 1.066, 12.477], [7.337, 1.62, 17.588], [8.513, 2.208, 15.11], [0.151, 8.409, 13.43], [1.627, 6.567, 13.158], [8.194, 7.87, 19.867], [3.099, 3.077, 10.45], [3.131, 5.016, 13.981], [7.244, 3.066, 19.4], [3.401, 2.846, 14.172], [-0.123, 8.136, 18.557], [8.739, 4.82, 12.393], [3.862, 9.408, 15.015], [7.477, 3.423, 13.701]]}, "notes_on_the_results": {"known_limit": "Where our DFT code holds a lanthanide's 4f shell in the core, it uses pslibrary's PAW files with an added f projector. That projector was set by agreement with VASP, so a repeat in VASP isn't wholly independent. "}, "run_times": ["melt and quench of 2 cells with the learned potential PET-MAD, 64 runs (164 atoms): 2,217 to 6,336 s each on 4 vCPUs (AMD EPYC, Intel Xeon).", "r²SCAN relaxation in our DFT code, 128 runs (164 atoms): 153 to 1,060 s each on 16 vCPUs (AMD EPYC, Intel Xeon).", "HSE06 single point in our DFT code, 4 runs (164 atoms): 430 to 1,171 s each on 16 vCPUs (AMD EPYC, Intel Xeon)."]}